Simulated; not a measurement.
{"formula": "Ba4AgF10", "space_group": "R-3m", "property": "magnetic ordering temperature, exchange couplings and magnons", "method": {"name": "r²SCAN fit to collinear orders' energies, with a classical Monte Carlo", "program": "The DFT code and UppASD 6.0.2", "known_error": "Our tests had too few crystals with such spins to give its error."}, "notes": ["These values belong to the calculated collinear order, which may well not be the real one, and another order would have others.", "The couplings are from the energies of collinear orders, with the relaxed crystal held. 6 runs were made, in cells of up to 30 atoms. The k-meshes have 40 to 49 points.", "The Curie–Weiss temperature is much rougher than an ordering temperature, and can have the wrong sign where couplings compete.", "A coupling's neighbours are the number of such pairs that an atom of its first site has, on average.", "With the same couplings, quantum spins S would have mean-field and Curie–Weiss temperatures (S + 1)/S times as large as these classical ones.", "The remaining notes are on the crystal's structure and ground state.", "r²SCAN can choose the wrong magnetic order, or give one to a crystal that really has none."], "caution": "Some of these results are doubtful; see the notes after them.", "structure": {"cell": {"a": 4.363, "c": 50.384}, "sites": [["Ag", "3a", 0, 0, 0], ["Ba", "6c", 0, 0, 0.2023], ["Ba", "6c", 0, 0, 0.3928], ["F", "6c", 0, 0, 0.0414], ["F", "6c", 0, 0, 0.149], ["F", "6c", 0, 0, 0.2559], ["F", "6c", 0, 0, 0.3427], ["F", "6c", 0, 0, 0.4466]], "relaxed_in": "r²SCAN", "starting_structure": "a calculated one from the Alexandria database"}, "values": {"curie_temperature_K": 1.5, "mean_field_temperature_K": 3.2, "curie_weiss_temperature_K": 3.2, "model_keeps_the_order": true, "magnon_bandwidth_meV": 2.5, "mean_spins_with_what_they_induce_μB": {"Ag": 1.0}, "chief_couplings": [{"pair": "Ag–Ag", "distance_Å": 4.36, "neighbours": 6, "J_meV": 0.14}]}, "ground_state": {"method": "r²SCAN", "program": "dft", "energy_above_hull_meV_per_atom": 55, "magnetic_order": "ferromagnetic", "kind_of_order_is_decided_in_this_method": false}, "notes_on_the_results": {"notes": ["They are fitted to E = −Σ J e·e over pairs of unit vectors, so a positive J favours parallel spins. There are 2 couplings, out to 17.0 Å, which take in those of longer bonds. Of the couplings, 1 is too small to tell from none, and taken as none. The fit has no separate term for 2 bonds within that reach. The fit misses the energies by 0.01 meV per spin, where those energies span 0.56 meV per spin. Divalent silver is like divalent copper, for which KCuF₃ came out over four times too warm, and it has hardly been tested here.", "All of one atom's couplings add up to: Ag +0.83 meV.", "In the model this order is stable against every small turn, so no spiral, canting or other order lies lower.", "In one direction its order has next to no stiffness, since its layers or chains are hardly coupled or since couplings cancel, and a lone layer or chain of such spins never quite orders. So the Monte Carlo's figure is only an estimate: the temperature at which the order spreads across the finite sample that was simulated, or across one of its layers. Whether and where the real crystal orders would depend on its anisotropy and on quantum fluctuations, which are left out.", "The magnons are from linear spin-wave theory without anisotropy, and some spins twist almost freely, at least in one direction, so no stiffness is given for the long waves.", "The remaining notes are on the crystal's structure and ground state.", "The magnetic order is undecided, since the lowest states are too close to rank with confidence.", "Without a U, the gap in r²SCAN of a compound with moments on an open d shell can be several times too narrow."]}, "run_times": {"this_property": ["r²SCAN single point, 6 runs (30 atoms, spin-polarised): from 13 s (49 k-points) to 22 s (40 k-points) on 16 vCPUs (AMD EPYC), summing to 1.7 min.", "UppASD, classical Heisenberg Monte Carlo temperature scan with the model's ground state and spin waves (1 spin and 3 couplings per cell, supercells of some thousands of spins): 33 s on 16 vCPUs (AMD EPYC).", "Together these used 36 vCPU-minutes."]}}